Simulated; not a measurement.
{"formula": "CaAlTaO5", "space_group": "C2/c", "property": "point defect", "of": {"defect": "Mg on Al's site"}, "method": {"name": "r²SCAN supercell at one k-point, searched from several starting structures in PBEsol, relaxed in VASP, given its energies by single points in our DFT code, corrected for its size, and set against HSE06's band edges", "program": "VASP 6.6.1 for the supercells' structures, with our DFT code for their energies, our DFT code for the band edges and the permittivity, and pydefect 0.10.1 for the correction", "known_error": "Twenty-four acceptors' levels were 0.26 eV from measured ones on average, and mostly too deep, and localised holes were up to 0.8 eV too deep; formation energies were 0.5 eV off for Schottky and Frenkel pairs, nearly all in halides, and a like calculation of neutral oxygen vacancies was 0.8 eV off. All those tests but the oxygen vacancies' had VASP's energies for the supercells, and not our DFT code's. The cells weren't relaxed again in our DFT code, which would usually change the energies only slightly. A capture's relaxation and emission peak are more sensitive to that."}, "notes": ["Charges from +3 to −1 were calculated, in a supercell of 80 atoms whose images lie 10.3 Å apart. There, at one mean-value k-point, away from Γ, VASP relaxed 15 defect structures with PBEsol, and then, with r²SCAN, the best at each charge that the defect held. A relaxation stops, often at its first step in the second functional, once it is predicted to gain under 4 meV more in the first or 8 meV in the second, and that gain is counted. One that runs out of steps may have up to 50 meV left. The size correction (after Kumagai and Oba) uses a static permittivity of 12 to 55 by axis.", "Its structure at a charge of +1 isn't described here, and may differ by bonds that are broken or made. Only the nearest neighbours are listed, so longer bonds may be left out. In such a compound of Ta, HSE06's gap may be too wide as well as too narrow, and the levels' depths err with it. The edges' error also passes into the formation energies of charged states, and of those with a shallow or localised carrier.", "The remaining notes are on the crystal's structure and ground state.", "In a wide-gap oxide of Ti, V, Nb, Ta, Mo or W, the gap in r²SCAN is typically 0 to 15% below the measured edge of absorption, by our tests."], "caution": "Some of these results are doubtful; see the notes after them.", "structure": {"cell": {"a": 6.719, "b": 8.939, "c": 7.368, "beta": 114.4}, "sites": [["Ca", "4e", 0, 0.3325, 0.25], ["Al", "4e", 0, 0.6835, 0.25], ["Ta", "4a", 0, 0, 0], ["O", "4e", 0, 0.0744, 0.25], ["O", "8f", 0.1037, 0.2038, 0.6128], ["O", "8f", 0.1913, 0.4419, 0.9127]], "relaxed_in": "r²SCAN", "starting_structure": "a calculated one from the Materials Project"}, "values": {"host_band_gap_eV": 5.54, "stable_charges": null, "transition_levels": [{"charges": "+2/+1", "above_valence_band_eV": null, "below_conduction_band_eV": null}, {"charges": "+1/0", "above_valence_band_eV": null, "below_conduction_band_eV": null}, {"charges": "0/-1", "above_valence_band_eV": 1.23, "below_conduction_band_eV": 4.32, "kind": "hole localised at the defect"}], "formation_energy_with_fermi_level_at_valence_band_top_eV": {"+2": null, "+1": null, "0": 2.34, "-1": 3.57}, "formation_energy_with_fermi_level_in_mid_gap_eV": 0.8, "growth_for_these_energies": {"favours_the_defect": "most", "chemical_potentials_from_elements_at_0_K_eV": {"Mg": -5.14, "Al": -6.62}, "in_equilibrium_with": ["the phases into which the crystal would decompose, in its place", "O₂ gas at 1000 K and 1 bar", "solid Al₂O₃ from the Materials Project", "solid MgAl₂O₄ from the Materials Project"]}, "unpaired_electrons": {"+2": null, "+1": 0, "0": 1, "-1": 0}, "capture_of_a_carrier": {"charge_before": 0, "captures": "electron", "zero_phonon_line_eV": 4.32, "relaxation_energy_eV": 1.61, "mean_phonon_energy_meV": 52, "huang_rhys_factor": 30.6, "classical_barrier_to_nonradiative_capture_eV": 1.14, "emission_peak_if_radiative_eV": 2.71, "emission_width_at_300_K_eV": 0.78}}, "ground_state": {"method": "r²SCAN", "program": "our DFT code", "energy_above_hull_meV_per_atom": 7, "magnetic_order": "none"}, "notes_on_the_results": {"notes": ["Aligned by the mean electrostatic potential, HSE06's valence-band top lies 0.76 eV below r²SCAN's, and its conduction-band bottom 0.31 eV above r²SCAN's, whose gap is 4.47 eV with the supercell's settings. These values leave out spin–orbit coupling, which narrows the ground state's gap by 0.05 eV. Unless it is said below, a deep level stays put while those edges move, so its depth changes by that edge's shift.", "The formation energies and levels are from single points in our DFT code with r²SCAN, at the same k-point, on the structures that VASP relaxed: the perfect cell's and the defect's at charges of +3, +2, +1 and −1, and also as the trapped hole distorts it. The elements' energies are our DFT code's too, as the chemical potentials are. The structures, the spins, the orbitals that decide which states count and the relaxation that follows a capture are VASP's. So are r²SCAN's own gap and band edges above, and the energy by which the perfect crystal traps a carrier, which therefore compares only roughly with the energies here.", "At the level (0/−1) the hole is localised on a single O (one with 1 Ca, 1 Mg and 1 Ta neighbours). Its energy is taken from the orbital that it empties, in the distorted cell with that orbital filled, since r²SCAN would spread it out, and moves with the valence-band top from r²SCAN to HSE06.", "At a charge of −1, it has 4 O at 1.91 Å, where Al had 4 O at 1.76 Å. At a charge of +2, with one unpaired electron and 90% of the atoms' spin on two O, it has 5 O at 1.87 to 2.06 Å, where Al had 4 O at 1.76 Å, and lies 1.0 Å off the site, and one O atom has moved 1.1 Å off its site, and two O have formed a bond of 1.38 Å. At a charge of 0 the defect has the localised hole. 76% of its orbital is on one O, with 11% on another O nearby. The first O's bond to Mg, of 1.91 Å, lengthens by 0.03 Å, its bond to Ta, of 1.91 Å, lengthens by 0.17 Å, and its bond to Ca, of 2.39 Å, lengthens by 0.03 Å.", "These energies put the crystal 7 meV per atom above its competing phases of other formulas, which is within the functional's error, so it is taken as level with them, which narrows the chemical potentials' range or fixes them.", "At a charge of 0 the defect can capture an electron from the conduction-band bottom, which frees 4.32 eV. The atoms then move, by 5.6 amu^½ Å in mass-weighted distance, and give 1.61 eV to phonons, so the emission peaks at 2.71 eV. Of that relaxation, 0.44 eV is the correction for the cell's size, mostly for the ions' polarisation beyond it. The motion and its forces are only those within the cell. By the forces that set off that motion, the phonons' mean energy is 52 meV, and so the Huang–Rhys factor is 31. That makes the band 0.68 eV wide at half its height in the cold, and 0.78 eV at 300 K. The two states' parabolas cross 1.1 eV up, which is the classical barrier to capture without light. Any error in HSE06's gap passes into these energies. Stiff modes rule the phonons' mean energy, so the Huang–Rhys factor is a lower bound. The electron is taken from its band's edge, though by this method it first traps itself in this crystal, by 0.36 eV, which would lower the zero-phonon line by as much. In our tests in GaN, this method's emission peaks were 0.15 to 0.9 eV too low.", "A state at a charge of +3 isn't counted, since this method can't put a further, loosely held hole on the same footing as the trapped first one.", "The closed shell at a charge of +1 came out unstable beside a stable open one, from whose structure it wasn't started. So a lower form or spin of it may have been missed, and its energy and levels aren't settled. By this method a hole also traps itself in the perfect crystal, by 1.01 eV, so no more than the rest of its depth binds it to the defect.", "These numbers aren't settled, and are only for information. With the Fermi level at the valence-band top, the formation energy came out at 2.32 eV at a charge of +1.", "O₂ is taken as no richer than at 1000 K and 1 bar, and all else is at 0 K. With the Fermi level less than 1.97 eV below the conduction-band bottom its energy is below zero, so it would form until it had pushed the Fermi level back.", "With two or more holes, this defect may have a lower structure than the search found, since two O atoms can then bond, and not every pair was tried. So the values that this is likeliest to change aren't given, and the others are for the structures that were found.", "At one or more charges, the potentials at the distant atoms, on which the correction for the supercell's size is aligned, disagree among themselves. So that correction is unusually uncertain there, and the values that it's likeliest to spoil aren't given."]}, "run_times": {"this_property": ["Our DFT code, r²SCAN single point (16 atoms, 48 k-points): 11 s on 4 vCPUs (Intel Xeon Platinum 8488C).", "Our DFT code, HSE06 single point with band energies (16 atoms, 30 k-points, bands at 2 k-points): 37 s on 16 vCPUs (AMD EPYC).", "Our DFT code, r²SCAN single point with band energies (16 atoms, 96 k-points, bands at 4 k-points): 16 s on 4 vCPUs (AMD EPYC).", "Our DFT code, r²SCAN DFPT Γ-point phonons, permittivity and Born charges with their ground state (16 atoms, 48 k-points, further k-points of its own for the field's response): 32 s on 16 vCPUs (AMD EPYC).", "pydefect, finite-size charge corrections, 24 runs: 2 to 5 s each on 4 vCPUs, summing to 70 s.", "Our DFT code, r²SCAN single point, 6 runs (80 atoms, 1 k-point): from 40 s to 1.8 min (both of those: charged cell) on 4 vCPUs (Intel Xeon), summing to 5.8 min.", "Our DFT code, r²SCAN single point with band energies (16 atoms, 96 k-points, bands at 15 k-points): 23 s on 4 vCPUs (Intel Xeon).", "Its runs, timed or not, include those on the perfect crystal, and any on an element, but not those behind its hull of competing phases."]}}